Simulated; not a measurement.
{"formula": "TaNb2W2", "space_group": "Cmcm", "property": "electric field gradients and quadrupole couplings", "method": {"name": "r²SCAN", "program": "dft", "known_error": "In our tests on 74 crystals, 83 quadrupole couplings of various elements lay typically 10% from the measured ones, and within 25% four times in five, though small ones can be far off."}, "notes": ["Spin–orbit coupling is left out, which can move the gradients at and beside Ta and W. In our tests it moved some heavy elements' by next to nothing, and Bi's in Bi₂Se₃ by over half."], "caution": "Some of these results are doubtful; see the notes after them.", "structure": {"cell": {"a": 3.236, "b": 22.89, "c": 4.599}, "sites": [["Ta", "4c", 0, 0.1477, 0.25], ["Nb", "4c", 0, 0.7526, 0.25], ["Nb", "4c", 0, 0.9502, 0.25], ["W", "4c", 0, 0.3509, 0.25], ["W", "4c", 0, 0.5494, 0.25]], "relaxed_in": "r²SCAN", "starting_structure": "a calculated one from the Alexandria database"}, "values": {"sites": null}, "ground_state": {"method": "r²SCAN", "program": "dft", "energy_above_hull_meV_per_atom": 23, "magnetic_order": "none"}, "notes_on_the_results": {"notes": ["The gradients are for atoms at rest. Vzz is the tensor's principal value of largest size, in 10²¹ V/m², and η its asymmetry. C_Q is the size of eQVzz/h, for ⁹³Nb, which has spin 9/2 and Q = −320 mb (Stone, IAEA, INDC(NDS)-0833, 2021). A site's number counts its element's sites in the structure's order. None is given as a value, since a gradient at Nb didn't settle.", "At Nb1, Vzz = −3.68 along b and η = 0.92, so ⁹³Nb has C_Q = 28.4 MHz and its highest NQR line at 4.40 MHz.", "The gradient at Nb2 didn't settle, since its Vzz of about −0.34 changes by 0.12 on a coarser mesh of k-points.", "By Löwdin's projections, Nb1's d orbitals hold 4.40 electrons, and dxy + dx²−y² − (dxz + dyz)/2 − dz² is +0.01, with z along the axis of Vzz. These counts move charge from anions to cations, so they compare only between sites with like neighbours, and to about 0.03 electron. A positive imbalance makes Vzz more positive, but uneven p orbitals, which aren't counted, often outweigh it.", "Vzz at other sites: Ta +5.08 (with η = 0.94, so of unsure sign), W1 +3.26, W2 −1.44.", "At another element's site that isn't called unsure, a coarser mesh of k-points may change the gradient by up to a quarter, or by 0.04 × 10²¹ V/m² where it is small."]}, "run_times": {"this_property": ["r²SCAN single point with electric field gradients, 2 runs (10 atoms): 15 s (1,120 k-points) and 24 s (2,250 k-points) on 16 vCPUs (AMD EPYC).", "r²SCAN single point (10 atoms, 540 k-points): 38 s on 4 vCPUs (AMD EPYC).", "Together these used 13 vCPU-minutes."]}}